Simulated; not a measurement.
{"formula": "V3O7", "space_group": "Pmmn", "property": "lattice thermal conductivity", "of": {"temperature_K": 600}, "method": {"name": "the phonons' Boltzmann equation with three-phonon, four-phonon and isotope scattering but none by spins, and wave-like tunnelling between branches, on forces from r²SCAN+U+rVV10", "program": "The DFT code, phono3py 4.13 and FourPhonon 1.3, with our own scripts for the force constants", "known_error": "In our test of r²SCAN near 300 K on 44 crystals that are bonded in three dimensions, it lay typically 13% above single crystals' measured values and 50% above polycrystals', and one in ten was off by a factor of 2. None of those was a metal or a magnet, or held hydrogen."}, "notes": ["The conductivity is a mean over directions, for the perfect lattice as it is at 0 K, whether or not that survives to this temperature.", "The force constants were fitted to the forces in 70 randomly displaced supercells, with Born charges found by perturbation theory with PBEsol+U, on the crystal as relaxed in that, with a U of 2.4 eV on V.", "The forces are those of the ferromagnetic state that was calculated, at 0 K. Heat that the spins carry is left out, and so is their scattering of phonons. That scattering would lower the lattice's part, above all where the spins are disordered. In our test at 300 K, MnF₂, MnO and MnTe, and NiO and Fe₂O₃ with a U, came out at 0.7 to 1.4 times their measured conductivities, but Cr₂O₃ at 3.4 times.", "The strongest bonds set the cubic forces' share, which says little of a loosely held atom.", "The carriers' medians are weighted by the heat that each mode carries, and that of the free path needn't be the product of the other two. These medians follow whichever modes still carry the heat, so more scattering can raise them.", "The carriers' speed along a direction is only its part that way, and the figures that name no direction are of the mean.", "Branches are counted from the lowest at each wavevector.", "The phonons' mesh has 385 wavevectors, and a listed mode's share of the heat is that of all its equivalent wavevectors together. The modes nearest Γ also stand for the longer waves that the mesh misses, so their shares, and those of the lowest frequencies, depend on the mesh.", "Tunnelling between branches is in the conductivity, and is left out of the shares of the heat and of the medians.", "An element's sites are numbered in the order in which the structure lists them.", "The heat capacity and the diffusivity too are the vibrations' alone.", "Wavevectors q are in the reciprocal axes of the conventional cell.", "The remaining notes are on the crystal's structure and ground state.", "r²SCAN+U+rVV10 can choose the wrong magnetic order, or give one to a crystal that really has none.", "A U can give moments to a compound with one d electron that really has none, as it does the metal SrVO₃, and VO₂, whose ions really pair."], "caution": "The crystal's structure or ground state is in some doubt; see the notes after the results.", "values": {"conductivity_W_per_m_K": 3.9, "conductivity_by_axis_W_per_m_K": {"a": 5.5, "b": 4.0, "c": 2.2}, "isotopically_pure_conductivity_W_per_m_K": 3.9, "conductivity_in_100_nm_grains_W_per_m_K": 3.3, "conductivity_by_axis_within_one_100_nm_grain_W_per_m_K": {"a": 4.8, "b": 3.1, "c": 1.9}, "frequency_below_which_heat_is_carried_in_100_nm_grains_cm-1": {"50%": 92, "90%": 500}, "percent_of_heat_by_the_lowest_three_branches_in_100_nm_grains": 48, "lattice_thermal_diffusivity_mm2_per_s": 1.3, "isochoric_heat_capacity_MJ_per_m3_K": 3.08, "heat_carriers": {"median_free_path_nm": 15, "median_speed_km_per_s": 3.4, "median_lifetime_ps": 4.4, "percent_of_heat_capacity_that_carries_half_the_heat": 0.96}, "heat_carriers_along_the_best_direction": {"median_speed_km_per_s": 3.1, "median_lifetime_ps": 3.5, "percent_of_heat_capacity_that_carries_half_the_heat": 0.75}, "heat_carriers_along_the_worst_direction": {"median_speed_km_per_s": 1.8, "median_lifetime_ps": 2.2, "percent_of_heat_capacity_that_carries_half_the_heat": 1.1}, "frequency_below_which_heat_is_carried_cm-1": {"50%": 82, "90%": 442}, "percent_of_heat_by_frequency_cm-1": {"0 to 100": 64, "100 to 200": 14, "200 to 300": 4, "300 to 400": 6, "400 to 500": 4, "500 to 600": 1, "600 to 700": 3, "over 700": 4}, "percent_of_heat_by_branch": {"1": 17, "2": 18, "3": 22, "4": 8, "5": 7, "6": 2, "7 to 60": 27}, "modes_that_carry_the_most_heat": [{"branch": 3, "at": "q = (0, 1/5, 0)", "equivalent_wavevectors": 2, "frequency_cm-1": 45, "speed_km_per_s": 6.9, "lifetime_ps": 21, "percent_of_heat": 3.9}, {"branch": 3, "at": "q = (1/7, 0, 0)", "equivalent_wavevectors": 2, "frequency_cm-1": 72, "speed_km_per_s": 7.3, "lifetime_ps": 8.3, "percent_of_heat": 2.7}, {"branch": 4, "at": "q = (1/7, 1/5, 1/11)", "equivalent_wavevectors": 8, "frequency_cm-1": 90, "speed_km_per_s": 6.1, "lifetime_ps": 4.5, "percent_of_heat": 2.7}, {"branch": 3, "at": "q = (1/7, 0, 1/11)", "equivalent_wavevectors": 4, "frequency_cm-1": 82, "speed_km_per_s": 6.6, "lifetime_ps": 6.4, "percent_of_heat": 2.5}, {"branch": 2, "at": "q = (1/7, 1/5, 1/11)", "equivalent_wavevectors": 8, "frequency_cm-1": 54, "speed_km_per_s": 3.9, "lifetime_ps": 10, "percent_of_heat": 2.5}, {"branch": 2, "at": "q = (1/7, 1/5, 0)", "equivalent_wavevectors": 4, "frequency_cm-1": 49, "speed_km_per_s": 4.1, "lifetime_ps": 15, "percent_of_heat": 2.4}, {"branch": 3, "at": "q = (0, 1/5, 1/11)", "equivalent_wavevectors": 4, "frequency_cm-1": 54, "speed_km_per_s": 5.9, "lifetime_ps": 7.8, "percent_of_heat": 2.2}, {"branch": 2, "at": "q = (0, 1/5, 0)", "equivalent_wavevectors": 2, "frequency_cm-1": 28, "speed_km_per_s": 4.4, "lifetime_ps": 28, "percent_of_heat": 2.1}], "heat_capacity_weighted_anharmonic_linewidth_percent_of_frequency": 3.9, "cubic_forces_at_classical_thermal_displacements_percent_of_harmonic": 22, "four_phonon_percent_of_heat_carrying_phonons_scattering": 14, "tunnelling_percent_of_conductivity": 15}, "structure": {"origin_choice": 2, "cell": {"a": 5.393, "b": 10.659, "c": 4.196}, "sites": [["V", "2a", 0.25, 0.25, 0.119], ["V", "4e", 0.25, 0.5234, 0.8878], ["O", "2a", 0.25, 0.25, 0.4977], ["O", "4e", 0.25, 0.5294, 0.5128], ["O", "8g", 0.0206, 0.1144, 0.9989]], "relaxed_in": "r²SCAN+U+rVV10 (U = 1 eV on V)", "starting_structure": "a calculated one from the Alexandria database"}, "ground_state": {"method": "r²SCAN+U+rVV10", "program": "dft", "energy_above_hull_meV_per_atom": 43, "magnetic_order": "ferromagnetic", "kind_of_order_is_decided_in_this_method": false}, "notes_on_the_results": {"notes": ["The conductivity would be 26% higher without four-phonon scattering, and unchanged in the relaxation-time approximation.", "Our own correction for the longest sound waves, which phono3py's mesh samples poorly, gives 11% of the conductivity.", "The grains' walls are taken to scatter every phonon. The conductivity in grains includes 0.60 W/(m K) of tunnelling, which was calculated again with the walls' scattering added to the modes' widths. The values by axis within one grain include tunnelling.", "Tunnelling isn't calculated again for the mean values without four-phonon scattering and with one isotope of each element, but is held at 0.60 W/(m K).", "By the fitted force constants, the lowest optical mode at Γ is 85 cm⁻¹, moving the atoms mostly along c, with 56% of its kinetic energy on V (56% on V2) and 44% on O (25% on O3 and 17% on O2); and the lowest mode of the waves that double the cell, at q = (0, 1/2, 0), is 49 cm⁻¹, moving the atoms mostly along c, with 58% of its kinetic energy on V (40% on V2 and 17% on V1) and 42% on O (24% on O3 and 13% on O2). A mode can be low because its atoms are heavy, so these shares needn't show which atom is held most loosely.", "A separate calculation of its harmonic spectrum, by frozen waves, found no imaginary mode at its own wavevectors.", "The remaining notes are on the crystal's structure and ground state.", "Another structure of this formula, one from the Materials Project in space group C2/c, lies 36 meV per atom below the crystal.", "The magnetic order is undecided, since the lowest states are too close to rank with confidence."]}, "run_times": {"this_property": ["Drawing of randomly displaced supercells: 2 s on 4 vCPUs (AMD EPYC).", "r²SCAN+U+rVV10 single point, 74 runs (spin-polarised): from 24 s (60 atoms, 12 k-points) to 3.6 min (100 atoms, 2×2×2 k-mesh) on 16 vCPUs, summing to 77 min.", "PBEsol+U single point, 4 runs (20 atoms, spin-polarised): from 10 s (24 k-points, light settings) to 11 s (48 k-points) on 4 vCPUs (AMD EPYC), summing to 42 s.", "PBEsol+U single point (20 atoms, 192 k-points, spin-polarised): 14 s on 16 vCPUs (AMD EPYC).", "PBEsol+U search for the lowest filling of the orbitals, 2 runs (20 atoms, 18 k-points, spin-polarised, light settings): 9 s each on 4 vCPUs (AMD EPYC).", "PBEsol+U relaxation, 3 runs (20 atoms, spin-polarised): from 14 s (80 k-points, 6 steps) to 20 s (80 k-points, 8 steps) on 16 vCPUs (AMD EPYC), summing to 49 s.", "PBEsol+U single point with band energies, 2 runs (20 atoms, 168 k-points, spin-polarised): 14 s (bands at 19 k-points) and 23 s (bands at 115 k-points) on 16 vCPUs (AMD EPYC).", "PBEsol+U DFPT permittivity and Born charges with their ground state (20 atoms, 80 k-points, further k-points of its own for the field's response, spin-polarised): 68 s on 16 vCPUs (AMD EPYC).", "phono3py and FourPhonon, phonon Boltzmann transport with three-phonon scattering and randomly sampled four-phonon processes, after a fit of force constants to given forces (20 atoms, 385 three-phonon q-points): 5.5 min on 16 vCPUs (AMD EPYC).", "Together these used 23 vCPU-hours."]}}